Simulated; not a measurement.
{"formula": "TaI2Cl2", "space_group": "Immm", "property": "infrared spectrum", "method": {"name": "r²SCAN+rVV10, from the harmonic vibrations at Γ and the Born charges, with the response to a field in r²SCAN", "program": "dft", "known_error": "In our tests of r²SCAN on 200 measured infrared and Raman lines of 41 crystals, half of the frequencies were within 1.6% and nine in ten within 7%, soft ones worst, but no intensity was compared with a measurement."}, "notes": ["By symmetry, the optical modes are 5Ag + 3B1g + 4B2g + 3B3g, seen in Raman spectra alone; 3B1u + 4B2u + 4B3u, seen in infrared spectra alone; and Au, seen in neither.", "Only a few kinds of bond are examined in naming a mode's motion, so it may also stretch others.", "The lines are at their harmonic, transverse frequencies. Stability away from Γ wasn't calculated. Intensities are areas, averaged over directions and for a mole of the formula as it's written. A relative one has the largest as 100, and is null where symmetry forbids the line. Brackets give the direction of the field that is absorbed. Only the main shares of the kinetic energy are given.", "The values leave out spin–orbit coupling.", "The remaining notes are on the crystal's structure and ground state.", "The gap of a halide in r²SCAN+rVV10 is typically 25 to 35% too narrow, by our tests."], "values": {"infrared_active_lines": 11, "strongest_line_cm-1": 343, "its_intensity_km_per_mol": 374, "total_intensity_km_per_mol": 577, "highest_polar_longitudinal_frequency_cm-1": 382, "lines": [{"frequency_cm-1": 43, "symmetry": "B3g", "relative_intensity": null, "raman_active": true, "kinetic_energy": "I 77%, Cl 23%"}, {"frequency_cm-1": 62, "symmetry": "B2u (∥ b)", "relative_intensity": 0, "raman_active": false, "kinetic_energy": "I 87%"}, {"frequency_cm-1": 66, "symmetry": "B2g", "relative_intensity": null, "raman_active": true, "kinetic_energy": "I 47%, Cl 41%"}, {"frequency_cm-1": 67, "symmetry": "B3g", "relative_intensity": null, "raman_active": true, "kinetic_energy": "I 99%"}, {"frequency_cm-1": 82, "symmetry": "B1g", "relative_intensity": null, "raman_active": true, "kinetic_energy": "Ta 75%, Cl 25%", "motion": "shifts TaCl₂ groups"}, {"frequency_cm-1": 93, "symmetry": "B2g", "relative_intensity": null, "raman_active": true, "kinetic_energy": "I 56%, Ta 24%, Cl 20%", "motion": "stretches Ta–I"}, {"frequency_cm-1": 95, "symmetry": "B3u (∥ a)", "relative_intensity": 29, "raman_active": false, "kinetic_energy": "Cl 61%, Ta 35%", "motion": "bends TaCl₂ groups"}, {"frequency_cm-1": 99, "symmetry": "Ag", "relative_intensity": null, "raman_active": true, "kinetic_energy": "I 62%, Cl 26%"}, {"frequency_cm-1": 101, "symmetry": "B2u (∥ b)", "relative_intensity": 0, "raman_active": false, "kinetic_energy": "I 49%, Ta 39%"}, {"frequency_cm-1": 117, "symmetry": "B1u (∥ c)", "relative_intensity": 2, "raman_active": false, "kinetic_energy": "I 90%", "motion": "stretches Ta–I"}, {"frequency_cm-1": 122, "symmetry": "B1g", "relative_intensity": null, "raman_active": true, "kinetic_energy": "Cl 100%", "motion": "turns TaCl₂ groups"}, {"frequency_cm-1": 130, "symmetry": "B2g", "relative_intensity": null, "raman_active": true, "kinetic_energy": "I 50%, Ta 27%, Cl 22%"}, {"frequency_cm-1": 130, "symmetry": "Ag", "relative_intensity": null, "raman_active": true, "kinetic_energy": "I 63%, Ta 36%", "motion": "stretches Ta–I"}, {"frequency_cm-1": 130, "symmetry": "B1u (∥ c)", "relative_intensity": 8, "raman_active": false, "kinetic_energy": "Cl 84%", "motion": "turns TaCl₂ groups"}, {"frequency_cm-1": 132, "symmetry": "Au", "relative_intensity": null, "raman_active": false, "kinetic_energy": "Cl 100%", "motion": "turns TaCl₂ groups"}, {"frequency_cm-1": 138, "symmetry": "B3u (∥ a)", "relative_intensity": 0, "raman_active": false, "kinetic_energy": "I 96%"}, {"frequency_cm-1": 142, "symmetry": "B3u (∥ a)", "relative_intensity": 6, "raman_active": false, "kinetic_energy": "I 49%, Ta 26%, Cl 25%", "motion": "stretches Ta–I"}, {"frequency_cm-1": 148, "symmetry": "B3g", "relative_intensity": null, "raman_active": true, "kinetic_energy": "Cl 76%, I 24%", "motion": "turns TaCl₂ groups"}, {"frequency_cm-1": 149, "symmetry": "Ag", "relative_intensity": null, "raman_active": true, "kinetic_energy": "Cl 66%, I 21%", "motion": "bends TaCl₂ groups"}, {"frequency_cm-1": 159, "symmetry": "B2u (∥ b)", "relative_intensity": 0, "raman_active": false, "kinetic_energy": "Cl 86%", "motion": "turns TaCl₂ groups"}, {"frequency_cm-1": 168, "symmetry": "B2g", "relative_intensity": null, "raman_active": true, "kinetic_energy": "I 48%, Ta 36%, Cl 16%", "motion": "stretches Ta–I"}, {"frequency_cm-1": 176, "symmetry": "Ag", "relative_intensity": null, "raman_active": true, "kinetic_energy": "I 54%, Ta 39%", "motion": "stretches Ta–I"}, {"frequency_cm-1": 203, "symmetry": "B1u (∥ c)", "relative_intensity": 9, "raman_active": false, "kinetic_energy": "I 52%, Ta 47%", "motion": "stretches Ta–I"}, {"frequency_cm-1": 329, "symmetry": "B1g", "relative_intensity": null, "raman_active": true, "kinetic_energy": "Cl 75%, Ta 25%", "motion": "stretches Ta–Cl antisymmetrically"}, {"frequency_cm-1": 343, "symmetry": "B2u (∥ b)", "relative_intensity": 100, "raman_active": false, "kinetic_energy": "Cl 75%, Ta 25%", "motion": "stretches Ta–Cl antisymmetrically"}, {"frequency_cm-1": 344, "symmetry": "B3u (∥ a)", "relative_intensity": 2, "raman_active": false, "kinetic_energy": "Cl 99%", "motion": "stretches Ta–Cl symmetrically"}, {"frequency_cm-1": 351, "symmetry": "Ag", "relative_intensity": null, "raman_active": true, "kinetic_energy": "Cl 99%", "motion": "stretches Ta–Cl symmetrically"}]}, "structure": {"cell": {"a": 7.503, "b": 8.182, "c": 9.816}, "sites": [["Ta", "4e", 0.208, 0, 0], ["I", "4i", 0, 0, 0.231], ["I", "4j", 0.5, 0, 0.1936], ["Cl", "8n", 0.23, 0.2826, 0]], "relaxed_in": "r²SCAN+rVV10", "starting_structure": "a calculated one from the Materials Project"}, "ground_state": {"method": "r²SCAN+rVV10", "program": "dft", "energy_above_hull_meV_per_atom": 0, "magnetic_order": "none"}, "notes_on_the_results": {"notes": ["The Born charges, as means over directions and each element's atoms, are 3.53 for Ta, −0.54 for I and −1.22 for Cl. A line's dipole needn't follow from the mean Born charges, since their principal values run from 2.65 to 4.21 for Ta, from −1.63 to 0.35 for I and from −2.27 to −0.62 for Cl."]}, "run_times": {"this_property": ["r²SCAN+rVV10 finite-difference Γ-point phonons with their ground state (10 atoms, 96 k-points): 39 s on 16 vCPUs (AMD EPYC).", "r²SCAN DFPT permittivity and Born charges with their ground state (10 atoms, 96 k-points, further k-points of its own for the field's response): 16 s on 16 vCPUs (Intel Xeon).", "Together these used 15 vCPU-minutes."]}}